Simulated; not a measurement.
{"formula": "Sn3PSe2", "space_group": "I4/mmm", "property": "plasma frequency and Fermi velocity", "method": {"name": "r²SCAN+rVV10", "program": "The DFT code and BoltzTraP2 26.3.1", "known_error": "In our tests on 28 metals, its plasma frequencies missed the measured ones by 13% in the median and were mostly too high, most of all in the magnets Fe and FeSn, at 1.7 and 2.6 times the measured."}, "notes": ["BoltzTraP2 interpolated the bands from 335 irreducible k-points. The sums over the Fermi surface are at 300 K, without spin–orbit coupling. The plasma frequency is Drude's, unscreened. All electrons are taken to have one mean free path λ, which isn't calculated. Correlations that make electrons heavier are left out."], "values": {"plasma_frequency_eV": 4.13, "rms_fermi_velocity_1e5_m_per_s": 6.78, "resistivity_times_mean_free_path_1e-16_ohm_m2": 20.9, "lowest_plasma_frequency_eV": 2.42, "highest_plasma_frequency_eV": 4.76, "resistivity_times_mean_free_path_along_best_axis_1e-16_ohm_m2": 15.9, "resistivity_times_mean_free_path_along_worst_axis_1e-16_ohm_m2": 56.7}, "structure": {"cell": {"a": 4.098, "c": 17.762}, "sites": [["Sn", "2a", 0, 0, 0], ["Sn", "4e", 0, 0, 0.3444], ["P", "2b", 0, 0, 0.5], ["Se", "4e", 0, 0, 0.1656]], "relaxed_in": "r²SCAN+rVV10", "starting_structure": "a calculated one from the Alexandria database"}, "ground_state": {"method": "r²SCAN+rVV10", "program": "dft", "energy_above_hull_meV_per_atom": 79, "magnetic_order": "none"}, "notes_on_the_results": {"notes": ["The plasma frequency is 4.76 eV in the ab plane and 2.42 along c, with a root mean square of 4.13. On their own k-mesh, these sums have 0.35 states per eV and atom at the Fermi level.", "The resistivity times λ is 15.9 × 10⁻¹⁶ Ω m² in the ab plane and 56.7 along c, with a harmonic mean of 20.9."]}, "run_times": {"this_property": ["r²SCAN+rVV10 single point with band energies (6 atoms, 400 k-points, bands at 60 k-points): 11 s on 4 vCPUs (AMD EPYC).", "r²SCAN+rVV10 single point with band energies, 4 runs (6 atoms, 400 k-points): from 7 s (bands at 157 k-points) to 13 s (bands at 320 k-points) on 16 vCPUs (AMD EPYC), summing to 39 s.", "BoltzTraP2, band interpolation and Boltzmann transport, 3 runs (6 atoms, 3 bands): from 5 s (335 irreducible k-points) to 6 s (157 irreducible k-points) on 4 vCPUs (Intel Xeon), summing to 17 s.", "Together these used 12 vCPU-minutes."]}}